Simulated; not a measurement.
{"formula": "DyVO4", "space_group": "I4_1/amd", "property": "relaxed structure and ground state", "method": {"name": "MS2", "program": "VASP 6.6.1", "in_general": "The crystal is relaxed with density functional theory in VASP, a plane-wave PAW code, using MS2, a meta-GGA functional, with spin. DFT starts from a learned potential's guess (PET-MAD or PET-OMat) where that lies near the starting structure, and from the starting structure too where the guess goes far. A few collinear magnetic orders are tried wherever a moment survives, and the relaxation keeps the starting symmetry unless such an order lowers it. All this is at 0 K, for perfectly ordered crystals, without zero-point energy, spin–orbit coupling, a Hubbard U or long-range dispersion forces. VASP gives the energies, forces and stresses, and our own optimiser moves the atoms and the cell, with the stress corrected for the finite cutoff. In our tests, runs on one structure settled in states up to 0.17 eV per atom apart, and volumes were up to 8% too small.", "caveats": ["Holding 4f in the core can leave false steps in formation energy against La and Lu, which keep it in the valence. We haven't measured them in MS2. A frozen 4f shell overstates the lanthanides' contraction. In our r²SCAN tests against measured cells, insulators' volumes were typically 2% too large with Pr or Nd and 1 to 2% too small with Dy to Tm, against 0.5% too large with Y, La or Lu.", "Our PAW files hold the 4f electrons of Dy in the core, as those of a trivalent ion, so its 4f moments and levels are left out unless a method treats that shell by name."]}, "notes": ["Dy is calculated as trivalent, with its 4f electrons held in the core, so their moment and levels are left out.", "Holding 4f in the core can leave false steps in formation energy against La and Lu, which keep it in the valence. We haven't measured them in MS2. A frozen 4f shell overstates the lanthanides' contraction. In our r²SCAN tests against measured cells, insulators' volumes were typically 2% too large with Pr or Nd and 1 to 2% too small with Dy to Tm, against 0.5% too large with Y, La or Lu."], "structure": {"origin_choice": 2, "cell": {"a": 7.11, "c": 6.253}, "sites": [["Dy", "4a", 0, 0.75, 0.125], ["V", "4b", 0, 0.25, 0.375], ["O", "16h", 0, 0.0653, 0.2004]], "relaxed_in": "MS2", "starting_structure": "a measured one from the Crystallography Open Database", "before_relaxation": {"space_group": "I4_1/amd", "origin_choice": 2, "cell": {"a": 7.143, "c": 6.313}, "sites": [["Dy", "4a", 0, 0.75, 0.125], ["V", "4b", 0, 0.25, 0.375], ["O", "16h", 0, 0.065, 0.199]]}}, "values": {"volume_Å3_per_atom": 13.17, "density_g_per_cm3": 5.83, "formation_energy_eV_per_atom": -3.106, "band_gap_eV": 3.24, "least_direct_gap_eV": 3.24, "magnetic_order_without_4f_moments": "none"}, "measured": ["Measured at an unlisted temperature: a = 7.143 Å and c = 6.313 Å (Fuess and Kallel, Journal of Solid State Chemistry 5, 11, 1972; COD 1526060). The relaxed volume is 1.9% smaller. In the measured cell, the relaxed fractional coordinates put every atom within 0.01 Å of its measured place."], "notes_on_the_results": {"notes": ["Relaxed DyVO₄: space group I4_1/amd, 12 atoms in the primitive cell, 13.17 Å³ per atom, 5.83 g/cm³", "Neighbours: Dy has 8 O (4 at 2.29 and 4 at 2.42 Å) [distorted DyO₈ triangular dodecahedron]. V has 4 O at 1.71 Å [VO₄ tetrahedron, angles 101 to 114°]. O has 1 V at 1.71 Å and 2 Dy at 2.29 and 2.42 Å. The shortest Dy–V distance is 3.13 Å, Dy–Dy 3.88 Å and V–V 3.88 Å.", "Formation energy: −3.106 eV per atom, from hcp Dy (space group P6_3/mmc), bcc V (space group Im-3m) and O₂ molecules.", "Magnetism: no moments survive from a start with parallel spins. Dy's 4f moment is left out, since its 4f electrons are held in the core.", "Band gap (MS2): 3.24 eV, direct, at Γ."]}, "run_times": {"this_calculation": ["VASP, MS2 single point, 2 runs (12 atoms): 2.8 min (5×5×5 k-mesh) and 3.5 min (3×3×3 k-mesh, spin-polarised, light settings) on 4 vCPUs.", "The learned potential PET-OMat, finite-difference Hessian to precondition DFT's relaxation (12 atoms): 15 s on 4 vCPUs (AMD EPYC).", "VASP, MS2 relaxation (12 atoms, 3×3×3 k-mesh, 3 steps): 5.7 min on 16 vCPUs (AMD EPYC).", "VASP, MS2 single point with band energies (12 atoms, 4×4×4 k-mesh, bands at 79 k-points): 5.8 min on 16 vCPUs (AMD EPYC).", "Together these used 3.5 vCPU-hours."]}}